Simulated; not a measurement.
{"formula": "C6H18N2O6S2Zn", "space_group": "C2/c", "property": "electric field gradients and quadrupole couplings", "method": {"name": "r²SCAN+rVV10", "program": "dft", "known_error": "In our tests on 74 crystals, 83 quadrupole couplings of various elements lay typically 10% from the measured ones, and within 25% four times in five, though small ones can be far off."}, "notes": ["The gradients are for atoms at rest. Vzz is the tensor's principal value of largest size. A coupling is the size of eQVzz/h, for the isotope's tabulated quadrupole moment Q (Stone, IAEA, INDC(NDS)-0833, 2021). A site's number counts its element's sites in the structure's order.", "Our tests had no ²H, and no ¹⁴N in a molecule. Where water or a CH₃, NH₃ or NH₄ group turns, a measured coupling is an average, and can be far smaller.", "The remaining notes are on the crystal's structure and ground state.", "The gap in r²SCAN+rVV10 is typically 20 to 30% too narrow, by our tests."], "values": {"sites": {"N": {"Vzz_1e21_V_per_m2": 2.62, "asymmetry": 0.21, "Vzz_axis": "towards a neighbouring C", "isotope": "14N", "quadrupole_coupling_size_MHz": 1.29, "highest_NQR_line_MHz": 1.04}, "H1": {"Vzz_1e21_V_per_m2": 2.57, "asymmetry": 0.04, "isotope": "2H", "quadrupole_coupling_size_MHz": 0.178, "highest_NQR_line_MHz": 0.135}, "H2": {"Vzz_1e21_V_per_m2": 2.36, "asymmetry": 0.03, "isotope": "2H", "quadrupole_coupling_size_MHz": 0.163, "highest_NQR_line_MHz": 0.124}, "H3": {"Vzz_1e21_V_per_m2": 2.44, "asymmetry": 0.04, "isotope": "2H", "quadrupole_coupling_size_MHz": 0.168, "highest_NQR_line_MHz": 0.128}, "H4": {"Vzz_1e21_V_per_m2": 2.71, "asymmetry": 0.03, "isotope": "2H", "quadrupole_coupling_size_MHz": 0.187, "highest_NQR_line_MHz": 0.142}, "H5": {"Vzz_1e21_V_per_m2": 2.67, "asymmetry": 0.08, "isotope": "2H", "quadrupole_coupling_size_MHz": 0.185, "highest_NQR_line_MHz": 0.142}, "H6": {"Vzz_1e21_V_per_m2": 2.71, "asymmetry": 0.03, "isotope": "2H", "quadrupole_coupling_size_MHz": 0.187, "highest_NQR_line_MHz": 0.142}, "H7": {"Vzz_1e21_V_per_m2": 2.72, "asymmetry": 0.07, "isotope": "2H", "quadrupole_coupling_size_MHz": 0.188, "highest_NQR_line_MHz": 0.144}, "H8": {"Vzz_1e21_V_per_m2": 2.68, "asymmetry": 0.03, "isotope": "2H", "quadrupole_coupling_size_MHz": 0.185, "highest_NQR_line_MHz": 0.14}, "H9": {"Vzz_1e21_V_per_m2": 2.69, "asymmetry": 0.04, "isotope": "2H", "quadrupole_coupling_size_MHz": 0.186, "highest_NQR_line_MHz": 0.141}, "Zn": {"Vzz_1e21_V_per_m2": -2.67, "asymmetry": 0.04, "isotope": "67Zn", "quadrupole_coupling_size_MHz": 7.89, "highest_NQR_line_MHz": 2.37}, "C1": {"Vzz_1e21_V_per_m2": 3.6, "asymmetry": 0.19}, "C2": {"Vzz_1e21_V_per_m2": 0.61, "asymmetry": 0.6}, "C3": {"Vzz_1e21_V_per_m2": -0.62, "asymmetry": 0.56}, "O1": {"Vzz_1e21_V_per_m2": 12.4, "asymmetry": 0.38, "isotope": "17O", "quadrupole_coupling_size_MHz": 7.67, "highest_NQR_line_MHz": 2.24}, "O2": {"Vzz_1e21_V_per_m2": 13.1, "asymmetry": 0.33, "isotope": "17O", "quadrupole_coupling_size_MHz": 8.12, "highest_NQR_line_MHz": 2.39}, "O3": {"Vzz_1e21_V_per_m2": 12.1, "asymmetry": 0.22, "isotope": "17O", "quadrupole_coupling_size_MHz": 7.47, "highest_NQR_line_MHz": 2.22}, "S": {"Vzz_1e21_V_per_m2": -21.0, "asymmetry": 0.13, "isotope": "33S", "quadrupole_coupling_size_MHz": 35.3, "highest_NQR_line_MHz": 17.7}}}, "structure": {"cell": {"a": 20.112, "b": 8.481, "c": 8.037, "beta": 107.83}, "sites": [["N", "8f", 0.0903, 0.1403, 0.0031], ["H", "8f", 0.0474, 0.1986, 0.019], ["H", "8f", 0.0856, 0.1418, 0.8703], ["H", "8f", 0.0901, 0.0247, 0.0461], ["H", "8f", 0.1319, 0.1773, 0.3422], ["H", "8f", 0.1459, 0.3487, 0.0888], ["H", "8f", 0.1959, 0.0516, 0.3071], ["H", "8f", 0.1961, 0.1925, 0.0444], ["H", "8f", 0.2113, 0.3985, 0.413], ["H", "8f", 0.2245, 0.2027, 0.6532], ["Zn", "4e", 0, 0.4728, 0.25], ["C", "8f", 0.1557, 0.2222, 0.1043], ["C", "8f", 0.1776, 0.174, 0.2951], ["C", "8f", 0.2341, 0.2818, 0.4077], ["O", "8f", 0.0182, 0.3339, 0.4545], ["O", "8f", 0.0849, 0.4206, 0.75], ["O", "8f", 0.0898, 0.1497, 0.6601], ["S", "8f", 0.0908, 0.3181, 0.5968]], "relaxed_in": "r²SCAN+rVV10", "starting_structure": "a measured one from the Crystallography Open Database"}, "ground_state": {"method": "r²SCAN+rVV10", "program": "dft", "energy_above_hull_meV_per_atom": 134, "magnetic_order": "none"}, "notes_on_the_results": {"notes": ["By Löwdin's projections, N's p orbital along the axis of Vzz holds 1.27 electrons, and the two across it 1.42 each on average. These counts move charge from anions to cations, so they compare only between sites with like neighbours, and to about 0.03 electron. In our tests an imbalance of under 0.2 electron followed the gradient poorly.", "The remaining notes are on the crystal's structure and ground state.", "Its volume ends 5% smaller than in the measured structure from which it began. The calculation leaves out thermal and zero-point expansion."]}, "run_times": {"this_property": ["r²SCAN+rVV10 single point with electric field gradients (70 atoms, 60 k-points): 29 s on 16 vCPUs (AMD EPYC).", "r²SCAN+rVV10 single point (70 atoms, 60 k-points): 41 s on 16 vCPUs (AMD EPYC).", "Together these used 19 vCPU-minutes."]}}